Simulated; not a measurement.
{"formula": "Sr3Pd3Si", "space_group": "C2/m", "property": "plasma frequency and Fermi velocity", "method": {"name": "r²SCAN", "program": "The DFT code and BoltzTraP2 26.3.1", "known_error": "In our tests on 28 metals, its plasma frequencies missed the measured ones by 13% in the median and were mostly too high, most of all in the magnets Fe and FeSn, at 1.7 and 2.6 times the measured."}, "notes": ["BoltzTraP2 interpolated the bands from 1178 irreducible k-points. The sums over the Fermi surface are at 300 K, without spin–orbit coupling. The plasma frequency is Drude's, unscreened. All electrons are taken to have one mean free path λ, which isn't calculated. Correlations that make electrons heavier are left out."], "structure": {"cell": {"a": 11.49, "b": 4.367, "c": 15.327, "beta": 110.15}, "sites": [["Sr", "4i", 0.0184, 0, 0.3848], ["Sr", "4i", 0.1015, 0, 0.9241], ["Sr", "4i", 0.2425, 0, 0.2269], ["Pd", "4i", 0.2995, 0, 0.4611], ["Pd", "4i", 0.3938, 0, 0.9223], ["Pd", "4i", 0.4362, 0, 0.7534], ["Si", "4i", 0.2614, 0, 0.6078]], "relaxed_in": "r²SCAN", "starting_structure": "a calculated one from the Alexandria database"}, "values": {"plasma_frequency_eV": 2.25, "rms_fermi_velocity_1e5_m_per_s": 3.57, "resistivity_times_mean_free_path_1e-16_ohm_m2": 37.6, "lowest_plasma_frequency_eV": 1.74, "highest_plasma_frequency_eV": 2.54, "resistivity_times_mean_free_path_along_best_axis_1e-16_ohm_m2": 29.7, "resistivity_times_mean_free_path_along_worst_axis_1e-16_ohm_m2": 62.3}, "ground_state": {"method": "r²SCAN", "program": "dft", "energy_above_hull_meV_per_atom": 36, "magnetic_order": "none"}, "notes_on_the_results": {"notes": ["The plasma frequency is 2.54 eV at 6° from [101], 2.38 along b and 1.74 at 11° from [10−1], with a root mean square of 2.25. On their own k-mesh, these sums have 0.39 states per eV and atom at the Fermi level.", "The resistivity times λ is 29.7 × 10⁻¹⁶ Ω m² at 12° from [101], 33.3 along b and 62.3 at 5° from [10−1], with a harmonic mean of 37.6."]}, "run_times": {"this_property": ["r²SCAN single point with band energies, 8 runs (14 atoms, 144 k-points): from 17 s (bands at 64 k-points) to 66 s (bands at 320 k-points) on 16 vCPUs (AMD EPYC), summing to 6.0 min.", "BoltzTraP2, band interpolation and Boltzmann transport, 4 runs (14 atoms, 7 bands): from 2 s (64 irreducible k-points) to 8 s (1,178 irreducible k-points) on 4 vCPUs (AMD EPYC), summing to 17 s.", "Together these used 97 vCPU-minutes."]}}